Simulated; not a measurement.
{"formula": "LaMnAl11", "space_group": "C2/m", "property": "Bader charges", "method": {"name": "r²SCAN, with Bader's analysis of the density", "program": "our DFT code", "known_error": "In our tests on over 100 crystals, our DFT code's and VASP's mean charges of an element differed by 0.01 e in the median, and by about 0.3 e at most, in perchlorates, where our DFT code's match a calculation with all the electrons."}, "notes": ["Sites are numbered by element in the order of the structure's list, and are given only where an element's atoms differ by 0.05 e or more.", "A Bader charge is not an oxidation state: in a salt it's usually smaller, and in an alloy it also counts how the atoms share the space.", "Our own script averages the atoms' charges, and gives any maximum of the density on a bond between two like atoms of a non-metal or metalloid to those atoms.", "Electrons between the atoms, as in an electride, count as an atom's unless the density has a maximum there.", "The remaining notes are on the crystal's structure and ground state.", "r²SCAN can give a metal moments that are too large, or that the real one lacks, and can choose the wrong order."], "values": {"mean_charges_e": {"La": 1.29, "Mn": -1.09, "Al": -0.02}, "charges_of_unlike_sites_e": {"Al1": -0.04, "Al2": -0.22, "Al3": -0.11, "Al4": 0.18}, "mean_basin_volumes_Å3": {"La": 22.2, "Mn": 18.6, "Al": 16.6}}, "structure": {"cell": {"a": 5.222, "b": 12.814, "c": 7.14, "beta": 110.58}, "sites": [["La", "2a", 0, 0, 0], ["Mn", "2d", 0, 0.5, 0.5], ["Al", "2c", 0, 0, 0.5], ["Al", "4e", 0.25, 0.25, 0], ["Al", "8j", 0.1091, 0.3897, 0.2311], ["Al", "8j", 0.1916, 0.1741, 0.361]], "relaxed_in": "r²SCAN", "starting_structure": "a calculated one from the Alexandria database"}, "ground_state": {"method": "r²SCAN", "program": "our DFT code", "energy_above_hull_meV_per_atom": 16, "magnetic_order": "antiferromagnetic"}, "run_times": {"this_property": ["Our DFT code, r²SCAN single point with Bader charges (26 atoms, 192 k-points, spin-polarised): 56 s on 16 vCPUs (AMD EPYC)."]}}